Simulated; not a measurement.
{"formula": "ScRuSi2", "space_group": "Pnma", "property": "Mössbauer parameters", "of": {"nucleus": "99Ru"}, "method": {"name": "r²SCAN", "program": "dft", "known_error": "In our tests its isomer shifts missed 11 measured ones by 0.06 mm/s on average, of a range of 1.9."}, "notes": ["The parameters are for atoms at rest. Velocities are for the γ ray of 89.4 keV. The coupling is eQVzz, for the excited level's tabulated quadrupole moment Q of +231 mb (Stone, IAEA, INDC(NDS)-0833, 2021).", "The isomer shift is against Ru metal, from the density at the nucleus by a straight line that is fitted to the measured shifts of 11 sites. Four of those are complex ions, which we calculated in salts of our own choice. We haven't compared this nucleus's calculated couplings with measured ones."], "structure": {"cell": {"a": 6.376, "b": 4.011, "c": 9.652}, "sites": [["Sc", "4c", 0.2258, 0.25, 0.1852], ["Ru", "4c", 0.091, 0.25, 0.9023], ["Si", "4c", 0.247, 0.25, 0.4786], ["Si", "4c", 0.4661, 0.25, 0.838]], "relaxed_in": "r²SCAN", "starting_structure": "a calculated one from the Alexandria database"}, "values": {"sites": {"Ru": {"isomer_shift_mm_per_s": -0.29, "quadrupole_coupling_mm_per_s": -0.31, "Vzz_1e21_V_per_m2": -4.03, "asymmetry": 0.1, "Vzz_axis": "at 60° to its shortest bond (to Si)"}}}, "ground_state": {"method": "r²SCAN", "program": "dft", "energy_above_hull_meV_per_atom": 62, "magnetic_order": "none"}, "notes_on_the_results": {"notes": ["By Löwdin's projections, Ru's d orbitals hold 7.58 electrons, and dxy + dx²−y² − (dxz + dyz)/2 − dz² is −0.11, with z along the axis of Vzz. These counts move charge from anions to cations, so they compare only between sites with like neighbours, and to about 0.03 electron. A positive imbalance makes Vzz more positive, but uneven p orbitals, which aren't counted, often outweigh it."]}, "run_times": {"this_property": ["r²SCAN single point with electric field gradients, 2 runs (16 atoms): 6 s (360 k-points) and 15 s (770 k-points) on 16 vCPUs (AMD EPYC).", "r²SCAN single point (16 atoms, 360 k-points): 15 s on 16 vCPUs (AMD EPYC).", "Together these used 9.6 vCPU-minutes."]}}